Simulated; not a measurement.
{"formula": "Nb2Pd8Pt", "space_group": "C2/m", "property": "plasma frequency and Fermi velocity", "method": {"name": "r²SCAN", "program": "The DFT code and BoltzTraP2 26.3.1", "known_error": "In our tests on 28 metals, its plasma frequencies missed the measured ones by 13% in the median and were mostly too high, most of all in the magnets Fe and FeSn, at 1.7 and 2.6 times the measured."}, "notes": ["BoltzTraP2 interpolated the bands from 2740 irreducible k-points. The sums over the Fermi surface are at 300 K, without spin–orbit coupling. The plasma frequency is Drude's, unscreened. All electrons are taken to have one mean free path λ, which isn't calculated. Correlations that make electrons heavier are left out."], "structure": {"cell": {"a": 14.24, "b": 3.921, "c": 6.236, "beta": 105.46}, "sites": [["Nb", "4i", 0.3631, 0, 0.8153], ["Pd", "4i", 0.0893, 0, 0.4487], ["Pd", "4i", 0.1816, 0, 0.9071], ["Pd", "4i", 0.2691, 0, 0.3638], ["Pd", "4i", 0.4538, 0, 0.2608], ["Pt", "2a", 0, 0, 0]], "relaxed_in": "r²SCAN", "starting_structure": "a calculated one from the Alexandria database"}, "values": {"plasma_frequency_eV": 2.66, "rms_fermi_velocity_1e5_m_per_s": 2.47, "resistivity_times_mean_free_path_1e-16_ohm_m2": 19.4, "lowest_plasma_frequency_eV": 2.41, "highest_plasma_frequency_eV": 2.85, "resistivity_times_mean_free_path_along_best_axis_1e-16_ohm_m2": 17.8, "resistivity_times_mean_free_path_along_worst_axis_1e-16_ohm_m2": 21.5}, "ground_state": {"method": "r²SCAN", "program": "dft", "energy_above_hull_meV_per_atom": 16, "magnetic_order": "none"}, "notes_on_the_results": {"notes": ["The plasma frequency is 2.85 eV at 7° from a, 2.69 along b and 2.41 at 7° from the normal to the ab plane, with a root mean square of 2.66. On their own k-mesh, these sums have 0.67 states per eV and atom at the Fermi level.", "The resistivity times λ is 17.8 × 10⁻¹⁶ Ω m² at 8° from a, 19.1 along b and 21.5 at 8° from the normal to the ab plane, with a harmonic mean of 19.4."]}, "run_times": {"this_property": ["r²SCAN single point with band energies, 10 runs (11 atoms, 315 k-points): from 11 s (bands at 128 k-points) to 35 s (bands at 913 k-points) on 16 vCPUs (AMD EPYC), summing to 4.0 min.", "BoltzTraP2, band interpolation and Boltzmann transport, 4 runs (11 atoms): from 3 s (7 bands, 128 irreducible k-points) to 38 s (7 bands, 2,740 irreducible k-points) on 4 vCPUs (AMD EPYC), summing to 50 s.", "Together these used 68 vCPU-minutes."]}}